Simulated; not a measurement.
{"formula": "LuNiSb", "space_group": "F-43m", "property": "lattice thermal conductivity", "of": {"temperature_K": 300}, "method": {"name": "the phonons' Boltzmann equation with three-phonon, four-phonon and isotope scattering, and wave-like tunnelling between branches, on forces from r²SCAN", "program": "The DFT code, phono3py 4.13 and FourPhonon 1.3, with our own scripts for the force constants", "known_error": "In our test of r²SCAN near 300 K on 44 crystals that are bonded in three dimensions, it lay typically 13% above single crystals' measured values and 50% above polycrystals', and one in ten was off by a factor of 2."}, "notes": ["The conductivity is a mean over directions, for the perfect lattice as it is at 0 K, whether or not that survives to this temperature.", "The force constants were fitted to the forces in 78 randomly displaced supercells, with Born charges found by perturbation theory with r²SCAN.", "The strongest bonds set the cubic forces' share, which says little of a loosely held atom.", "The carriers' medians are weighted by the heat that each mode carries, and that of the free path needn't be the product of the other two. These medians follow whichever modes still carry the heat, so more scattering can raise them.", "Branches are counted from the lowest at each wavevector.", "The phonons' mesh has 4,913 wavevectors, and a listed mode's share of the heat is that of all its equivalent wavevectors together. The modes nearest Γ also stand for the longer waves that the mesh misses, so their shares, and those of the lowest frequencies, depend on the mesh.", "The grains' walls are taken to scatter every phonon.", "The crystal is taken as perfectly ordered, and any mixing of its elements on one kind of site, as in a solid solution, would usually lower the conductivity, and greatly if their masses differ widely.", "Wavevectors q are in the reciprocal axes of the conventional cell.", "The values leave out spin–orbit coupling."], "caution": "The crystal's structure or ground state is in some doubt; see the notes after the results.", "structure": {"cell": {"a": 6.225}, "sites": [["Lu", "4a", 0, 0, 0], ["Ni", "4c", 0.25, 0.25, 0.25], ["Sb", "4b", 0.5, 0.5, 0.5]], "relaxed_in": "r²SCAN", "starting_structure": "a measured one from the Crystallography Open Database"}, "values": {"conductivity_W_per_m_K": 11, "isotopically_pure_conductivity_W_per_m_K": 11, "conductivity_in_100_nm_grains_W_per_m_K": 6.8, "frequency_below_which_heat_is_carried_in_100_nm_grains_cm-1": {"50%": 80, "90%": 150}, "percent_of_heat_by_the_lowest_three_branches_in_100_nm_grains": 77, "lattice_thermal_diffusivity_mm2_per_s": 5.7, "isochoric_heat_capacity_MJ_per_m3_K": 1.97, "heat_carriers": {"median_free_path_nm": 52, "median_speed_km_per_s": 2.4, "median_lifetime_ps": 20, "percent_of_heat_capacity_that_carries_half_the_heat": 2.6}, "frequency_below_which_heat_is_carried_cm-1": {"50%": 62, "90%": 146}, "percent_of_heat_by_frequency_cm-1": {"0 to 20": 7, "20 to 40": 20, "40 to 60": 17, "60 to 80": 20, "80 to 100": 13, "100 to 120": 5, "120 to 140": 3, "140 to 160": 11, "over 160": 3}, "percent_of_heat_by_branch": {"1": 25, "2": 26, "3": 33, "4": 7, "5": 5, "6": 3, "7 to 9": 1}, "modes_that_carry_the_most_heat": [{"branch": 3, "at": "q = (1/17, 1/17, 1/17)", "equivalent_wavevectors": 8, "frequency_cm-1": 24, "speed_km_per_s": 4.3, "lifetime_ps": 190, "percent_of_heat": 6.5}, {"branch": 3, "at": "q = (3/17, 1/17, 1/17)", "equivalent_wavevectors": 24, "frequency_cm-1": 47, "speed_km_per_s": 4.3, "lifetime_ps": 31, "percent_of_heat": 2.2}, {"branch": 3, "at": "q = (3/17, 3/17, 1/17)", "equivalent_wavevectors": 24, "frequency_cm-1": 59, "speed_km_per_s": 4.0, "lifetime_ps": 37, "percent_of_heat": 2.1}, {"branch": 2, "at": "q = (2/17, 0, 0)", "equivalent_wavevectors": 6, "frequency_cm-1": 16, "speed_km_per_s": 2.4, "lifetime_ps": 240, "percent_of_heat": 1.8}, {"branch": 1, "at": "q = (2/17, 0, 0)", "equivalent_wavevectors": 6, "frequency_cm-1": 16, "speed_km_per_s": 2.4, "lifetime_ps": 240, "percent_of_heat": 1.8}, {"branch": 3, "at": "q = (2/17, 2/17, 0)", "equivalent_wavevectors": 12, "frequency_cm-1": 39, "speed_km_per_s": 4.3, "lifetime_ps": 46, "percent_of_heat": 1.8}, {"branch": 3, "at": "q = (4/17, 2/17, 0)", "equivalent_wavevectors": 24, "frequency_cm-1": 62, "speed_km_per_s": 4.1, "lifetime_ps": 29, "percent_of_heat": 1.7}, {"branch": 3, "at": "q = (2/17, 0, 0)", "equivalent_wavevectors": 6, "frequency_cm-1": 29, "speed_km_per_s": 4.6, "lifetime_ps": 63, "percent_of_heat": 1.7}], "heat_capacity_weighted_anharmonic_linewidth_percent_of_frequency": 0.78, "cubic_forces_at_classical_thermal_displacements_percent_of_harmonic": 14, "four_phonon_percent_of_heat_carrying_phonons_scattering": 6, "tunnelling_percent_of_conductivity": 0}, "measured": ["Measured: thermal conductivity 5.9 W/(m K) (polycrystal, 300 K, less the electrons' part, laser flash)."], "ground_state": {"method": "r²SCAN", "program": "dft", "energy_above_hull_meV_per_atom": 0, "magnetic_order": "none"}, "notes_on_the_results": {"notes": ["The conductivity would be 7% higher without four-phonon scattering, and 2% lower in the relaxation-time approximation.", "Our own correction for the longest sound waves, which phono3py's mesh samples poorly, gives 8% of the conductivity.", "By the fitted force constants, the lowest optical mode at Γ is 160 cm⁻¹, with 55% of its kinetic energy on Sb and 44% on Lu; and the lowest mode of the waves that double the cell, at X, is 85 cm⁻¹, moving the atoms mostly along the wavevector, with 69% of its kinetic energy on Lu and 31% on Sb. A mode can be low because its atoms are heavy, so these shares needn't show which atom is held most loosely.", "A separate calculation of its harmonic spectrum, by frozen waves, found no imaginary mode at its own wavevectors.", "The remaining notes are on the crystal's structure and ground state.", "Without spin–orbit coupling, a narrow gap in r²SCAN of a compound of Sb, Te, Hg or Tl can be too wide as well as too narrow."]}, "run_times": {"this_property": ["Drawing of randomly displaced supercells: 1 s on 4 vCPUs (AMD EPYC).", "r²SCAN single point, 82 runs: from 12 s (18 atoms, 48 k-points) to 67 s (30 atoms, 80 k-points) on 16 vCPUs (AMD EPYC), summing to 39 min.", "r²SCAN DFPT permittivity and Born charges with their ground state (3 atoms, 7×7×7 k-mesh, 10×10×10 k-mesh for the density and further k-points of its own for the field's response): 25 s on 4 vCPUs (AMD EPYC).", "phono3py and FourPhonon, phonon Boltzmann transport with three-phonon scattering and randomly sampled four-phonon processes, after a fit of force constants to given forces (3 atoms, 4,913 three-phonon q-points): 68 s on 16 vCPUs (AMD EPYC).", "Together these used 11 vCPU-hours."]}}